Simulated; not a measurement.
{"formula": "Li4TiO4", "space_group": "Cmcm", "property": "lattice thermal conductivity", "of": {"temperature_K": 300}, "method": {"name": "the phonons' Boltzmann equation with three-phonon, four-phonon and isotope scattering, and wave-like tunnelling between branches, on forces from r²SCAN", "program": "The DFT code, phono3py 4.13 and FourPhonon 1.3, with our own scripts for the force constants", "known_error": "In our test of r²SCAN near 300 K on 44 crystals that are bonded in three dimensions, it lay typically 13% above single crystals' measured values and 50% above polycrystals', and one in ten was off by a factor of 2."}, "notes": ["The conductivity is a mean over directions, for the perfect lattice as it is at 0 K, whether or not that survives to this temperature.", "The force constants were fitted to the forces in 78 randomly displaced supercells, with Born charges found by perturbation theory with r²SCAN.", "The strongest bonds set the cubic forces' share, which says little of a loosely held atom.", "The carriers' medians are weighted by the heat that each mode carries, and that of the free path needn't be the product of the other two. These medians follow whichever modes still carry the heat, so more scattering can raise them.", "Branches are counted from the lowest at each wavevector.", "The phonons' mesh has 350 wavevectors, and a listed mode's share of the heat is that of all its equivalent wavevectors together. The modes nearest Γ also stand for the longer waves that the mesh misses, so their shares, and those of the lowest frequencies, depend on the mesh.", "Tunnelling between branches is in the conductivity, and is left out of the shares of the heat and of the medians.", "The crystal is taken as perfectly ordered, and any mixing of its elements on one kind of site, as in a solid solution, would usually lower the conductivity, and greatly if their masses differ widely.", "An element's sites are numbered in the order in which the structure lists them.", "Wavevectors q are in the reciprocal axes of the conventional cell.", "The remaining notes are on the crystal's structure and ground state.", "In a wide-gap oxide of Ti, V, Nb, Ta, Mo or W, the gap in r²SCAN is typically 0 to 15% below the measured edge of absorption, by our tests."], "caution": "The crystal's structure or ground state is in some doubt; see the notes after the results.", "structure": {"cell": {"a": 7.884, "b": 7.357, "c": 6.12}, "sites": [["Li", "8e", 0.1593, 0, 0], ["Li", "8g", 0.1456, 0.2682, 0.25], ["Ti", "4c", 0, 0.6589, 0.25], ["O", "8f", 0, 0.2031, 0.5016], ["O", "8g", 0.1982, 0.5308, 0.25]], "relaxed_in": "r²SCAN", "starting_structure": "a calculated one from the Materials Project"}, "values": {"conductivity_W_per_m_K": 10, "conductivity_by_axis_W_per_m_K": {"a": 9.7, "b": 8.3, "c": 12}, "isotopically_pure_conductivity_W_per_m_K": 10, "conductivity_in_100_nm_grains_W_per_m_K": 7.0, "conductivity_by_axis_within_one_100_nm_grain_W_per_m_K": {"a": 6.9, "b": 5.8, "c": 8.2}, "frequency_below_which_heat_is_carried_in_100_nm_grains_cm-1": {"50%": 124, "90%": 301}, "percent_of_heat_by_the_lowest_three_branches_in_100_nm_grains": 64, "lattice_thermal_diffusivity_mm2_per_s": 3.4, "isochoric_heat_capacity_MJ_per_m3_K": 2.98, "heat_carriers": {"median_free_path_nm": 26, "median_speed_km_per_s": 4.1, "median_lifetime_ps": 6.4, "percent_of_heat_capacity_that_carries_half_the_heat": 1.1}, "frequency_below_which_heat_is_carried_cm-1": {"50%": 91, "90%": 242}, "percent_of_heat_by_frequency_cm-1": {"0 to 50": 16, "50 to 100": 36, "100 to 150": 24, "150 to 200": 10, "200 to 250": 5, "250 to 300": 2, "300 to 350": 3, "over 350": 4}, "percent_of_heat_by_branch": {"1": 19, "2": 36, "3": 20, "4": 4, "5": 3, "6": 3, "7 to 54": 15}, "modes_that_carry_the_most_heat": [{"branch": 2, "at": "q = (0, 0, 1/7)", "equivalent_wavevectors": 2, "frequency_cm-1": 34, "speed_km_per_s": 4.4, "lifetime_ps": 100, "percent_of_heat": 4.7}, {"branch": 2, "at": "q = (0, 1/5, 0)", "equivalent_wavevectors": 2, "frequency_cm-1": 39, "speed_km_per_s": 4.3, "lifetime_ps": 80, "percent_of_heat": 4.3}, {"branch": 3, "at": "q = (1/5, 0, 0)", "equivalent_wavevectors": 2, "frequency_cm-1": 67, "speed_km_per_s": 7.7, "lifetime_ps": 19, "percent_of_heat": 3.0}, {"branch": 3, "at": "q = (1/5, 0, 1/7)", "equivalent_wavevectors": 4, "frequency_cm-1": 89, "speed_km_per_s": 7.5, "lifetime_ps": 12, "percent_of_heat": 2.9}, {"branch": 1, "at": "q = (1/5, 1/5, 0)", "equivalent_wavevectors": 4, "frequency_cm-1": 53, "speed_km_per_s": 4.0, "lifetime_ps": 35, "percent_of_heat": 2.7}, {"branch": 1, "at": "q = (0, 0, 1/7)", "equivalent_wavevectors": 2, "frequency_cm-1": 33, "speed_km_per_s": 4.3, "lifetime_ps": 59, "percent_of_heat": 2.5}, {"branch": 2, "at": "q = (1/5, 0, 0)", "equivalent_wavevectors": 2, "frequency_cm-1": 37, "speed_km_per_s": 4.3, "lifetime_ps": 52, "percent_of_heat": 2.5}, {"branch": 2, "at": "q = (1/5, 1/5, 1/7)", "equivalent_wavevectors": 8, "frequency_cm-1": 67, "speed_km_per_s": 4.6, "lifetime_ps": 14, "percent_of_heat": 2.4}], "heat_capacity_weighted_anharmonic_linewidth_percent_of_frequency": 2.1, "cubic_forces_at_classical_thermal_displacements_percent_of_harmonic": 19, "four_phonon_percent_of_heat_carrying_phonons_scattering": 7, "tunnelling_percent_of_conductivity": 7}, "ground_state": {"method": "r²SCAN", "program": "dft", "energy_above_hull_meV_per_atom": 0, "magnetic_order": "none"}, "notes_on_the_results": {"notes": ["The conductivity would be 8% higher without four-phonon scattering, and 1% lower in the relaxation-time approximation.", "Our own correction for the longest sound waves, which phono3py's mesh samples poorly, gives 14% of the conductivity.", "The grains' walls are taken to scatter every phonon. The conductivity in grains includes 0.72 W/(m K) of tunnelling, which was calculated again with the walls' scattering added to the modes' widths. The values by axis within one grain include tunnelling.", "Tunnelling isn't calculated again for the mean values without four-phonon scattering and with one isotope of each element, but is held at 0.71 W/(m K).", "By the fitted force constants, the lowest optical mode at Γ is 111 cm⁻¹, with 80% of its kinetic energy on O (42% on O2 and 37% on O1) and 20% on Li (15% on Li2); and the lowest mode of the waves that double the cell, at q = (1/2, 1/2, 0), is 112 cm⁻¹, moving the atoms mostly along c, with 44% of its kinetic energy on O (27% on O1 and 18% on O2), 41% on Ti and 14% on Li. A mode can be low because its atoms are heavy, so these shares needn't show which atom is held most loosely.", "A separate calculation of its harmonic spectrum, by frozen waves, found no imaginary mode at its own wavevectors.", "The remaining notes are on the crystal's structure and ground state.", "Learned potentials relaxed some other structures of this formula and put them higher, and DFT didn't calculate them, so one may still be lower."]}, "run_times": {"this_property": ["Drawing of randomly displaced supercells: 3 s on 4 vCPUs (AMD EPYC).", "r²SCAN single point, 56 runs: from 6 s (72 atoms, 6 k-points) to 12 s (90 atoms, 6 k-points) on 16 vCPUs (AMD EPYC), summing to 7.7 min.", "r²SCAN single point, 26 runs: from 9 s (54 atoms, 4 k-points) to 24 s (54 atoms, 2×2×2 k-mesh) on 4 vCPUs (AMD EPYC), summing to 6.2 min.", "r²SCAN DFPT permittivity and Born charges with their ground state (18 atoms, 54 k-points, further k-points of its own for the field's response): 9 s on 16 vCPUs (AMD EPYC).", "phono3py and FourPhonon, phonon Boltzmann transport with three-phonon scattering and randomly sampled four-phonon processes, after a fit of force constants to given forces (18 atoms, 350 three-phonon q-points): 3.9 min on 16 vCPUs (AMD EPYC).", "Together these used 3.6 vCPU-hours."]}}